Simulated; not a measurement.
{"formula": "Hf5TiRh4", "space_group": "P4/mmm", "property": "magnetic moments under pressure", "method": {"name": "r²SCAN, from cells of slightly less and more volume with the shape and atoms relaxed, at 0 K", "program": "dft", "known_error": "In our tests of r²SCAN on three strongly magnetic metals, the net moment's fall with pressure was within 12% of the measured one in two of them, but three times too small in YFe₂, and in 29 crystals whose d ln m/d ln V was 1 or more, another meta-GGA found no magnetic order in half, and typically differed by a factor of two in the rest."}, "notes": ["The values leave out spin–orbit coupling."], "caution": "The crystal's structure or ground state is in some doubt; see the notes after the results.", "structure": {"cell": {"a": 3.318, "c": 16.071}, "sites": [["Hf", "1a", 0, 0, 0], ["Hf", "2g", 0, 0, 0.1953], ["Hf", "2g", 0, 0, 0.3913], ["Ti", "1d", 0.5, 0.5, 0.5], ["Rh", "2h", 0.5, 0.5, 0.0969], ["Rh", "2h", 0.5, 0.5, 0.2897]], "relaxed_in": "r²SCAN", "starting_structure": "a calculated one from the Alexandria database"}, "values": {"log_moment_slope_with_log_volume": 1.31, "hydrostatic_bulk_modulus_GPa": 166}, "ground_state": {"method": "r²SCAN", "program": "dft", "energy_above_hull_meV_per_atom": 41, "magnetic_order": "antiferromagnetic"}, "notes_on_the_results": {"notes": ["With 2% less and more volume (steps of 0.02 in ln V), and the shape and atoms relaxed, in the same magnetic order, the pressure changes by +3.46 and −3.19 GPa, which is a bulk modulus of 166 GPa. Each 1% of volume changes a by 0.32% and c by 0.36%.", "The integral of the spin density's size, which is 0.23 μB per atom, changes by −2.69% when squeezed and by +2.53% when stretched, so d ln m/d ln V is 1.31.", "The remaining notes are on the crystal's structure and ground state.", "Only some starts reach its moments, and DFT often gives such a metal moments that the real one lacks, so this one's may not be real."]}, "run_times": {"this_property": ["r²SCAN relaxation in a fixed cell, 5 runs (20 atoms, 256 k-points, spin-polarised): from 85 s to 3.3 min (both of those: 3 steps) on 16 vCPUs (Intel Xeon), summing to 10 min."]}}